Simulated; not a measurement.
{"step": "Al(N(CH3)2)F* → Al(N(CH3)2)* + F*", "face": "CoAl(110)", "about": "Part of a network of reactions for the thermal atomic layer deposition of CoAl on itself. The slab was cut from the crystal at rev-vdW-DF2's lattice (a = 2.839 Å), and is 6.2 Å thick, with its lowest 50% of atoms held and Al and Co outermost. It's the face that NiAl and RhAl have lowest in rev-vdW-DF2, and its surface energy is 5% above that of CoAl's own lowest, (210), at the middle of the film's range of chemical potentials. In rev-vdW-DF2's tests of this slab with Cl, CO and an adatom, a finer k-mesh than the energies' moved an energy of adsorption by up to 0.02 eV (0.8%), a wider cell (where the site was the same) by 0.006 eV (0.3%), and more held layers by 0.04 eV (1.9%), where the percentages are of those energies' mean size. The clean slab has no moment in rev-vdW-DF2, but r²SCAN+rVV10 has a magnetic state that is 41 meV an atom lower, which isn't used.", "method": "Plane-wave PAW DFT in our DFT code. rev-vdW-DF2 made the structures and vibrations, from starts that learned potentials proposed, and r²SCAN+rVV10, optB88-vdW and RPBE are single points on those structures. optB88-vdW is close kin to rev-vdW-DF2, so their agreement shows little, and RPBE has no dispersion, so it binds large fragments too weakly. A star marks what is adsorbed. Each fragment is alone in its cell on a clean face, where a film that grows is crowded and rough. Energies are electronic, with no zero-point energy unless they say so. The slab is Al32Co32, with its lowest 32 atoms held, in a cell of 0.91 nm² by 25 Å, with a dipole correction. Its k-mesh is 2×2 shifted for structures and 3×3 shifted for energies, which are extrapolated from a Gaussian smearing of 0.2 eV. Each energy had a search for lower electronic states. rev-vdW-DF2's also tested for a magnet, and the other methods have spin only where it found one. Wavenumbers are with the slab held still, so by the reduced mass the stretch of a bond to one of its atoms is too low, by up to about half where that atom is much the lighter. Reactants and products are each at their lowest found, and apart, from runs that aren't among those timed here. Atoms count as bonded within 1.22 times the sum of their covalent radii plus 0.1 Å, and hollows of different stacking aren't told apart.", "search": "The learned potential PET-MAD began 18 scans and 40 guesses with the bonds half made, and refined the lowest, which it also tried at 24 other places. Another learned potential climbed from 32 copies of the lowest tops. DFT tried 4 of the lowest paths, and a lower one may exist. Moves between sites and conformers are taken to be faster than the step. One calculator jumped between all these structures, which is the likely cause of any warning on its trajectory's energy.", "known_errors": ["Against 15 barriers of small molecules on Ru, Rh, Ir and NiAl, derived from measurements (three are those of functionals that match molecular beams, one of them RPBE), the mean absolute error was 0.41 eV (46% of the mean size) in rev-vdW-DF2, 0.50 (55%) in r²SCAN+rVV10, 0.35 (39%) in optB88-vdW and 0.16 (18%) in RPBE. On average rev-vdW-DF2 put the 7 from the gas 0.56 eV (77%) too low, the 5 splittings on the surface 0.29 eV (31%) too low and the 3 recombinations 0.28 eV (22%) too high. In rev-vdW-DF2, 29 differences between them of over 0.2 eV (0.87 on average) were 58% off, and 86% had the right sign. So rev-vdW-DF2 missed our pass mark (0.2 eV and 25%, with differences under 50% off and 85% right in sign). RPBE met it. Trends between faces are barely tested. No measured case had a halogen, a precursor or a large ligand, or was on Mo or a silicide.", "In all 26 whole reactions that were checked against tabulated enthalpies (of metal halides, carbonyls and RuO₄), all four methods put the way from the gaseous precursor to the film too far uphill, by a mean 1.6 to 1.9 eV a molecule (47% to 57% of the mean size). Their spread doesn't show this error, and how it's shared among the steps is unknown.", "A random 162 steps were searched again on PET-MAD alone, about three times as hard and from another seed. In rev-vdW-DF2 its top was over 0.1 eV lower (about 14% of a typical barrier) in 24, and that much higher in 11. Only 10 of the lower ones were converged saddles that lead to the products, and those were at most 0.5 eV lower.", "As a test of the program alone, VASP made r²SCAN+rVV10 single points on the same structures for 1099 steps of smaller fragments without spin. Its barriers differed from our DFT code's by a mean 0.004 eV (0.6% of their mean size), and by at most 0.03."], "outcome": "The top is a saddle that was converged on DFT's forces, with a negative curvature along its mode. DFT relaxations from its two sides gave the structures before and after it. Those could stop at 0.05 eV/Å, so either may be a shelf and no true minimum.", "top_above_the_reactants_eV": {"rev-vdW-DF2": 0.99, "r²SCAN+rVV10": 0.89, "optB88-vdW": 1.0, "RPBE": 0.77, "range": "0.23 eV, 25% of their mean size (0.11 eV without RPBE)"}, "reaction_energy_eV": {"rev-vdW-DF2": 0.86, "r²SCAN+rVV10": 0.7, "optB88-vdW": 0.88, "RPBE": 0.65, "range": "0.23 eV, 30% of their mean size (0.18 eV without RPBE)", "signs": "agree"}, "rates": {"about": "By transition-state theory, at kT/h over the highest in free energy of the top and the two sides, with no tunnelling, diffusion or count of equivalent paths. Where two fragments meet, a constant is per site, and is to be multiplied by both coverages. The adsorbate's atoms vibrate harmonically on a rigid slab, with imaginary modes and those under 50 cm⁻¹ raised to that, which understates the entropy of what is loosely bound.", "°C": [200, 300, 400], "forward": {"rev-vdW-DF2_zero_point_change_to_the_top_eV": -0.04, "rev-vdW-DF2_prefactor_over_the_top_at_300_°C_per_s": "3.1e+13", "log10_rate_constant_per_s": {"rev-vdW-DF2": [3.3, 5.2, 6.4], "r²SCAN+rVV10": [4.3, 6.0, 7.1], "optB88-vdW": [3.2, 5.1, 6.3], "RPBE": [5.6, 7.1, 8.1], "range": [2.4, 2.0, 1.8], "range_without_RPBE": [1.1, 0.9, 0.8]}}, "backward": {"rev-vdW-DF2_zero_point_change_to_the_top_eV": -0.01, "rev-vdW-DF2_prefactor_over_the_top_at_300_°C_per_s": "5.0e+12", "log10_rate_constant_per_s": {"rev-vdW-DF2": [11.5, 11.7, 11.9], "r²SCAN+rVV10": [10.8, 11.2, 11.4], "optB88-vdW": [11.6, 11.8, 11.9], "RPBE": [11.6, 11.8, 11.9], "range": [0.8, 0.6, 0.5], "range_without_RPBE": [0.8, 0.6, 0.5]}}}, "in_rev-vdW-DF2": {"apart": {"Al(N(CH3)2)F*": "Al to 2 Al and 2 Co; N to 1 Al", "Al(N(CH3)2)*": "Al to 2 Al and 2 Co", "F*": "F to 1 Al and 1 Co"}, "along_the_path": {"before": {"eV_against_the_top_on_the_structures_mesh": -0.7, "parting_Al1–F11_Å": 1.8, "bonded": "Al to 2 Al and 2 Co; F to 1 Al"}, "top": {"eV_against_the_top_on_the_structures_mesh": 0.0, "parting_Al1–F11_Å": 2.73, "bonded": "Al to 2 Al and 2 Co; F to 1 Al"}, "after": {"eV_against_the_top_on_the_structures_mesh": -0.06, "parting_Al1–F11_Å": 3.13, "bonded": "Al to 2 Al and 2 Co; F to 1 Al and 1 Co"}}, "at_the_top": {"bonds_to_the_slab_Å": {"Al1–Co(s)": [2.36, 2.39], "Al1–Al(s)": [2.71, 2.78], "F11–Al(s)": [1.79]}, "own_bonds_Å": {"Al1–N6": 1.78, "C2–N6": 1.45, "N6–C7": 1.45}, "bader_charge_e": 0.07, "bader_charges_e": {"Al1": 1.66, "C2": 0.35, "N6": -1.41, "C7": 0.35, "F11": -0.88}, "work_function_eV": {"clean": 5.0, "with_it": 4.58}, "d_band_centre_of_the_bonded_atoms_when_clean_eV": -0.72, "largest_move_of_a_slab_atom_Å": 0.11, "wavenumbers_cm-1": "121i 23 42 54 96 110 138 172 185 226 248 281 376 435 649 974 1055 1071 1116 1156 1257 1398 1417 1422 1428 1447 1468 2868 2876 2902 2912 2976 3005", "structure_Å": "Al1 0.00 0.00 1.76; C2 -0.23 1.07 4.40; H3 -1.06 0.84 5.10; H4 -0.53 1.95 3.81; H5 0.65 1.35 5.02; N6 0.07 -0.06 3.54; C7 0.44 -1.26 4.27; H8 1.34 -1.09 4.89; H9 -0.37 -1.59 4.94; H10 0.66 -2.09 3.58; F11 -1.97 1.88 1.58; Al(s) 1.67 -1.26 -0.07; Al(s) -1.71 1.11 -0.02; Co(s) -0.82 -1.19 -0.15; Co(s) 0.79 1.08 -0.19"}}, "run_times": ["a search for a fragment's poses with the learned potential PET-MAD (75 atoms): 442 s on 16 vCPUs (Intel Xeon).", "a search for a step's saddles with the learned potential PET-MAD (75 atoms): 790 s on 16 vCPUs (Intel Xeon).", "rev-vdW-DF2 search for a saddle and its ends in our DFT code, with the learned potential PET-MAD choosing the steps, 2 runs (75 atoms): 452 to 652 s each on 16 vCPUs (AMD EPYC, Intel Xeon).", "rev-vdW-DF2 relaxation of a slab in our DFT code (64 atoms): 17 s on 16 vCPUs (AMD EPYC).", "rev-vdW-DF2 single point on a slab in our DFT code, with a search for lower electronic states, 3 runs (64 to 75 atoms): 11 to 527 s each on 16 vCPUs (AMD EPYC, Intel Xeon).", "r²SCAN+rVV10 single point on a slab in our DFT code, with a search for lower electronic states, 2 runs (64 to 75 atoms): 66 to 348 s each on 16 vCPUs (AMD EPYC, Intel Xeon).", "optB88-vdW single point on a slab in our DFT code, with a search for lower electronic states, 2 runs (64 to 75 atoms): 23 to 37 s each on 16 vCPUs (AMD EPYC).", "RPBE single point on a slab in our DFT code, with a search for lower electronic states, 2 runs (64 to 75 atoms): 18 to 43 s each on 16 vCPUs (AMD EPYC, Intel Xeon).", "searches for saddles and their ends with a learned potential, and not DFT (75 atoms): 18 s on one shared H100.", "rev-vdW-DF2 force constants of an adsorbate by finite differences in our DFT code, 2 runs (75 atoms): 419 to 449 s each on 16 vCPUs (Intel Xeon)."]}